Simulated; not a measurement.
{"formula": "CaLaCuSe2S", "space_group": "Cmcm", "property": "surface energy and band edges", "of": {"face": "(1 3 0)", "termination": "Cu, with CaS at 0.59 Å beneath it as cut"}, "method": {"name": "r²SCAN on a slab, with HSE06 for the band edges that are marked so", "program": "dft", "known_error": "In our tests on ten faces, ionisation energies were on average 0.4 eV off in HSE06 and 0.8 in r²SCAN, and up to 1.1 and 1.7 too low (MgO), and seven faces' affinities 0.3 and 0.4 eV off on average, and up to 0.9 and 1.2; the surface energy is untested."}, "notes": ["The cut breaks 4.1 Ca–Se (3.05 Å), 4.1 La–Se (2.96 Å), 2.1 Ca–S (2.93 Å) and 2.1 Cu–S (2.42 Å) bonds per nm², besides 4.1 La–Cu (3.42 Å) contacts, for the two new faces together.", "The slab is bare and stoichiometric. A learned potential (PET-OMat) chose its cut and starting positions, from which r²SCAN relaxed it, with its middle held. A reconstruction may have been missed.", "The remaining notes are on the crystal's structure and ground state.", "r²SCAN puts Cu's and Ag's filled d levels too high, so such a compound's gap is typically 0.6 to 1.1 eV too narrow, and can close."], "structure": {"cell": {"a": 4.055, "b": 12.943, "c": 10.976}, "sites": [["Ca", "4c", 0, 0.2576, 0.25], ["La", "4a", 0, 0, 0], ["Cu", "4c", 0, 0.5228, 0.25], ["Se", "8f", 0, 0.3496, 0.5848], ["S", "4c", 0, 0.9208, 0.25]], "relaxed_in": "r²SCAN", "starting_structure": "a calculated one from the Open Quantum Materials Database", "slab": {"atoms": 72, "thickness_A": 17.7, "surface_cell": {"a": 8.88, "b": 10.98, "gamma": 90.0}}}, "values": {"surface_energy_J_per_m2": 0.47, "ionisation_energy_eV": 4.39, "electron_affinity_eV": 2.97, "ionisation_energy_hse06_eV": 4.78, "electron_affinity_hse06_eV": 2.92, "gap_at_face_eV": 1.42, "tensile_surface_stress_averaged_over_directions_N_per_m": 0.9, "outer_atoms_move_out_from_slab_middle_A": {"Cu": -0.56}}, "ground_state": {"method": "r²SCAN", "program": "dft", "energy_above_hull_meV_per_atom": 74, "magnetic_order": "none"}, "run_times": {"this_property": ["The learned potential PET-OMat, first guess at the structure, which DFT may not use (12 atoms): 8 s on 4 vCPUs (Intel Xeon).", "The learned potential PET-OMat, screening and relaxations of candidate slabs, 3 runs (at most 128 atoms): from 46 s (1 face) to 7.5 min (14 faces) on 16 vCPUs (AMD EPYC), summing to 9.0 min.", "r²SCAN relaxation in a fixed cell, 6 runs (cell with vacuum): from 22 s (36 atoms, 8 k-points, 6 steps) to 59 s (48 atoms, 8 k-points, 8 steps) on 16 vCPUs (AMD EPYC), summing to 4.0 min.", "r²SCAN single point, 5 runs: from 17 s (48 atoms, 4 k-points, cell with vacuum) to 45 s (72 atoms, 6 k-points, cell with vacuum) on 16 vCPUs (AMD EPYC), summing to 2.5 min.", "r²SCAN single point, 8 runs: from 13 s (12 atoms, 54 k-points) to 48 s (24 atoms, 10 k-points, cell with vacuum) on 4 vCPUs (AMD EPYC), summing to 3.9 min.", "r²SCAN single point with band energies, 3 runs (cell with vacuum): from 34 s (36 atoms, 10 k-points, bands at 21 k-points) to 1.9 min (72 atoms, 6 k-points, bands at 14 k-points) on 16 vCPUs (AMD EPYC), summing to 4.0 min.", "r²SCAN single point with band energies, 2 runs (12 atoms, bands at 1 k-point): 10 s (24 k-points) and 12 s (81 k-points) on 4 vCPUs (AMD EPYC).", "HSE06 single point with band energies (12 atoms, 81 k-points, bands at 1 k-point): 27 s on 16 vCPUs (AMD EPYC).", "HSE06 single point, 3 runs (cell with vacuum): from 46 s (24 atoms, 6 k-points) to 2.5 min (48 atoms, 4 k-points) on 16 vCPUs (AMD EPYC), summing to 4.6 min.", "Together these used 6.9 vCPU-hours.", "These runs were for 3 cuts of its faces together."]}}